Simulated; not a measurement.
{"formula": "Cs2B4O5(OH)4·H2O", "space_group": "P-1", "property": "band gap", "method": {"name": "HSE06, without phonons or spin–orbit coupling, but for the values that name the coupling", "program": "dft"}, "notes": ["Coordinates of k are in the reciprocal axes of the conventional cell."], "values": {"band_gap_eV": 6.91, "gap_type": "indirect", "valence_top_at": "zone-boundary point k = (0.5, 0, 0)", "conduction_bottom_at": "Γ", "least_direct_gap_eV": 6.95, "least_direct_gap_at": "Γ", "band_gap_with_spin_orbit_eV": 6.91}, "structure": {"cell": {"a": 7.347, "b": 8.322, "c": 9.43, "alpha": 68.12, "beta": 86.52, "gamma": 75.7}, "sites": [["Cs", "2i", 0.0905, 0.1136, 0.2152], ["Cs", "2i", 0.2032, 0.5817, 0.1908], ["H", "2i", 0.0943, 0.7411, 0.4831], ["H", "2i", 0.348, 0.6508, 0.8074], ["H", "2i", 0.3654, 0.6323, 0.5205], ["H", "2i", 0.3723, 0.9294, 0.0483], ["H", "2i", 0.4666, 0.1977, 0.3754], ["H", "2i", 0.482, 0.9071, 0.7385], ["B", "2i", 0.166, 0.2384, 0.5781], ["B", "2i", 0.2848, 0.1202, 0.8463], ["B", "2i", 0.3102, 0.42, 0.8141], ["B", "2i", 0.471, 0.2648, 0.6422], ["O", "2i", 0.0243, 0.2785, 0.4705], ["O", "2i", 0.1364, 0.1576, 0.7292], ["O", "2i", 0.2424, 0.2759, 0.8977], ["O", "2i", 0.2738, 0.9582, 0.972], ["O", "2i", 0.2755, 0.5623, 0.8622], ["O", "2i", 0.3302, 0.283, 0.5248], ["O", "2i", 0.346, 0.7386, 0.426], ["O", "2i", 0.4111, 0.4273, 0.6857], ["O", "2i", 0.4708, 0.1067, 0.7771], ["O", "2i", 0.4979, 0.21, 0.2707]], "relaxed_in": "r²SCAN", "starting_structure": "a guess, made by putting other elements into another crystal's structure, and relaxing or resizing it with learned potentials"}, "ground_state": {"method": "r²SCAN", "program": "dft", "energy_above_hull_meV_per_atom": 0, "band_gap_eV": 5.79, "magnetic_order": "none"}, "notes_on_the_results": {"notes": ["Spin–orbit coupling doesn't change the gap in r²SCAN on this structure, and so is taken not to change HSE06's."], "on_the_method": {"known_error": "In our tests on 19 crystals other than halides to which it gave over 6 eV, HSE06 missed the measured gap, mostly an edge of absorption, by 0.65 eV on average, and was usually too narrow."}}, "run_times": {"this_property": ["HSE06 single point with band energies (44 atoms, 12 k-points, bands at 6 k-points): 25 s on 16 vCPUs (Intel Xeon).", "r²SCAN+SOC single point with band energies (44 atoms, 18 k-points, with a search for the band edges over many further k-points): 37 s on 16 vCPUs (Intel Xeon).", "Together these used 17 vCPU-minutes.", "Of these, the runs added for a study of the band edges with spin–orbit coupling (methods run: r²SCAN+SOC) used 9.9 vCPU-minutes.", "A calculation may also rest on runs that weren't added for it."]}}